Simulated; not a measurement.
{"what": "Modifying a surface, as before an etch: added HCl, on bare amorphous Al₂O₃", "coverage": "16 HCl molecules in the cell, which is 14.4 per nm²", "series": "The coverage changes, through 1, 3, 6, 8, 11 and 16 in the cell.", "method": "Plane-wave PAW DFT in our DFT code, with a smooth cutoff centred on 570 eV, a Γ-centred 2×2 mesh, a dipole correction, and Gaussian smearing of 0.02 eV, extrapolated to zero. Slabs and gases were relaxed in r²SCAN+rVV10. RPBE, rev-vdW-DF2 and HSE06 are single points on the r²SCAN+rVV10 structures and lattice, and of those only rev-vdW-DF2 has dispersion. The cell keeps the untreated lattice, so a modified layer can be strained. Energies have no zero-point, thermal or spin–orbit terms, and none is a barrier. Each slab's energy had a search for lower electronic states, spin-polarised ones included (a lighter one in HSE06). Each gas is the lowest of a few shapes, in each functional's own lowest spin, which needn't be the measured ground state.", "starting_surface": "Al₃₆H₆O₅₇, over 110.9 Å². The slab was cut from a glass that the learned potential PET-MAD-S 1.6 quenched from the melt, and that r²SCAN+rVV10 relaxed to zero stress. Its lower part is held, and carries three split water molecules. That potential placed the water, and annealed the slab, and r²SCAN+rVV10 then chose among several forms. This is one patch of 1.1 nm² of one glass, whose sites differ from each other and from other patches'.", "search": "Basin hopping with short anneals, on the learned potentials PET-MAD-XS and PET-MAD-S (1.6), which have no spin, tried 11,751 structures, with the added atoms on the surface, in its bonds and beneath it. From the lowest, 400 more were tried on another learned potential. In at least one round the lowest there didn't count, as part of its layer had come off or stood too high. The lowest structures at a neighbouring coverage (after a further search) and with other added elements were also tried here, first on a learned potential. The structure shown was missed by this coverage's own search, and found by a further search from a neighbouring coverage's lowest. The surface's own atoms could move, but none was added or lost. A structure didn't count if a molecule had come off (but for a hydride that hydrogen bonds hold), if two like added atoms had bonded, if one lay among the held atoms, or if it stood over 6 Å above the starting top. DFT calculated 34 of them and relaxed 32, with PET-MAD-S choosing the optimiser's steps. The lowest in this cell needn't be the real surface's form, nor one that it can reach.", "known_errors": "This surface's values haven't been checked against measurements. On elemental metals, r²SCAN+rVV10 overbound 14 measured adatoms by a mean 12% of their bonds (0.41 eV), and RPBE erred by 5%. Against nine measured enthalpies of reactions among main-group gases, the bare electronic energies were off by a mean 2% (0.16 eV) in r²SCAN+rVV10, 8% in RPBE, 5% in rev-vdW-DF2 and 2% in HSE06. Against four of tungsten's fluorides, which also lack spin–orbit coupling, r²SCAN+rVV10 overbound by a mean 7% (0.9 eV). Removal energies haven't been checked against measurements, and aren't etch rates. They can jump by several eV between coverages, with how well the hole heals. Of about 1,600 whose remaining atoms another calculation also reached, a fifth were over 10% lower with the rest in its lowest known form. RPBE's removal energies can be far below the others'. In one test each on Si, TiN and HfO₂, relaxing the slabs in RPBE at its own volume raised them by 1, 5 and 19% (up to 0.65 eV), which closed under a fifth of that difference. A second search, twice as hard and from another seed, ended over 0.05 eV a cell above or below the first in 3 of 78 plain overlayers, and in 33 of 76 rebuilt layers. Those 33 differed by a median 3% of the mean reaction energy (0.04 eV), and four by over 10%. On the same structures and one k-point, VASP differed from our DFT code by a mean 0.7% in both 173 reaction energies (0.01 eV) and 100 removal energies (0.03 eV). Lower structures can still have been missed. A rebuilt layer's shift of levels depends on the structure that its search ended in, which all the methods share. In 76 such layers a second search moved it by a mean 22% (0.24 eV) in r²SCAN+rVV10, and by up to 2 eV, with a change of sign. It moved 78 plain overlayers' shifts by a mean 4%, and seven of those by 0.05 to 0.5 eV.", "lowest_structure_in_r²SCAN+rVV10": "Back bonds broken in the cell: 18. Added atoms that lie beneath a neighbour, other than H on N, O or a halogen: 3. Atoms other than H, N, O, S and halogens that lie over 1.2 Å from the starting places that they best match: 7 Al (up to 5.6 Å; 5 lifted by over 1.5 Å, and at most 5.4). Still whole: 1 of the 16 HCl. New bonds among the surface's own atoms: 7 Al–O. Formed, and still on the surface: 2 H₂O (2 bonded to an atom of the surface).", "reaction_energies_eV (negative is downhill)": [{"reaction": "HCl(g) → HCl(surface, split or whole)", "mean_from_the_starting_surface": {"r²SCAN+rVV10": -0.94, "RPBE": -0.44, "rev-vdW-DF2": -0.83, "HSE06": -0.71}, "methods_on_its_sign": "they agree", "mean_from_11_to_16_in_the_cell": {"r²SCAN+rVV10": -0.33, "RPBE": 0.16, "rev-vdW-DF2": -0.29, "HSE06": -0.06}}], "taking_off_an_atom": {"about": "The energy to take one atom of the surface into the gas, alone or with ligands from within 5 Å. PET-MAD-S ranked up to 12 unlike atoms that have enough within that reach, mostly with only their own and the nearest others, and DFT relaxed what the easiest of those left behind. That had no further search, so each value is an upper bound on its reaction's energy in this cell. A lone atom was taken from a modified site. Bonds and moves are net changes, since a like atom can drop into the hole. Only these products were tried.", "from_this_surface": [{"leaves_as": "AlCl₃(g)", "its_unpaired_electrons_in_r²SCAN+rVV10": 0, "energy_eV": {"r²SCAN+rVV10": 1.79, "RPBE": 0.42, "rev-vdW-DF2": 1.59, "HSE06": 1.06}, "methods_on_the_sign": "they agree", "bonds_cut": {"Al–O": 1}, "its_ligands": "It had 3 of its 3 ligands already.", "atoms_tried": 5, "largest_move_of_the_rest_Å": 1.28, "with_the_rest_in_its_lowest_known_form": {"about": "Another calculation reached a lower structure of the remaining atoms, by taking AlCl₃ off the surface with added HCl (16 in the cell), in another structure of that surface. Getting there from this one may take several hops, which weren't calculated.", "energy_eV": {"r²SCAN+rVV10": 1.52, "RPBE": 0.23, "rev-vdW-DF2": 1.41, "HSE06": 0.81}}}, {"leaves_as": "H₂O(g)", "its_unpaired_electrons_in_r²SCAN+rVV10": 0, "energy_eV": {"r²SCAN+rVV10": 1.65, "RPBE": 0.47, "rev-vdW-DF2": 1.52, "HSE06": 1.05}, "methods_on_the_sign": "they agree", "bonds_cut": {"Al–O": 2, "O–H": 1}, "net_bonds_gained_by_the_rest": {"Al–Cl": 2, "Al–O": 1}, "its_ligands": "It had 1 of its 2 ligands, and took 1 from other atoms.", "atoms_tried": 5, "largest_move_of_the_rest_Å": 2.25, "with_the_rest_in_its_lowest_known_form": {"about": "Another calculation reached a lower structure of the remaining atoms, by taking H₂O off the surface with added HCl (16 in the cell), in another structure of that surface. Getting there from this one may take several hops, which weren't calculated.", "energy_eV": {"r²SCAN+rVV10": 1.14, "RPBE": 0.21, "rev-vdW-DF2": 1.08, "HSE06": 0.67}}}]}, "the_modified_layer": {"about": "All in r²SCAN+rVV10, as means over each group. For the surface's own atoms, two numbers are the values before and after the modification. Bonds are judged by distance. A back bond joins two of the starting surface's atoms, other than H and terminal groups, and counts as broken once it's 25% longer or another atom has gone into it. ICOHP (more negative for a stronger covalent bond, and not a bond energy) and the bond order ICOBI come from our DFT code's own, still provisional projection, and compare only between bonds of the same elements. Bader's charges are left out where their basins are in doubt. Löwdin's depend on the projection, and show only trends.", "added_atoms": [{"atoms": "11 Cl, bonded to 1 Al", "height_over_those_Å": 1.12, "Bader_charge_e": -0.8, "Löwdin_charge_e": -0.3, "Cl–Al": {"length_Å": 2.148, "range_Å": [2.09, 2.26], "ICOHP_eV": -6.7, "ICOBI": 0.78}}, {"atoms": "2 Cl, bonded to 2 Al, with at least one of those over 0.6 Å above it", "height_over_those_Å": -0.43, "Bader_charge_e": -0.83, "Löwdin_charge_e": -0.24, "Cl–Al": {"length_Å": 2.437, "range_Å": [2.31, 2.62], "ICOHP_eV": -3.87, "ICOBI": 0.42}}, {"atoms": "1 Cl, bonded to 2 Al", "height_over_those_Å": 0.51, "Bader_charge_e": -0.84, "Löwdin_charge_e": -0.17, "Cl–Al": {"length_Å": 2.352, "range_Å": [2.16, 2.54], "ICOHP_eV": -4.59, "ICOBI": 0.49}}, {"atoms": "1 Cl, bonded to 1 H", "height_over_those_Å": -0.06, "Bader_charge_e": -0.36, "Löwdin_charge_e": -0.16, "Cl–H": {"length_Å": 1.31, "ICOHP_eV": -7.51, "ICOBI": 0.84}}, {"atoms": "1 Cl, bonded to 1 Al, with at least one of those over 0.6 Å above it", "height_over_those_Å": -1.02, "Bader_charge_e": -0.81, "Löwdin_charge_e": -0.3, "Cl–Al": {"length_Å": 2.143, "ICOHP_eV": -6.65, "ICOBI": 0.78}}, {"atoms": "15 H, bonded to 1 O", "height_over_those_Å": 0.47, "Bader_charge_e": 0.63, "Löwdin_charge_e": 0.39, "H–O": {"length_Å": 0.987, "range_Å": [0.96, 1.02], "ICOHP_eV": -8.8, "ICOBI": 0.71}}, {"atoms": "1 H, bonded to 1 Cl", "height_over_those_Å": 0.06, "Bader_charge_e": 0.36, "Löwdin_charge_e": 0.26, "H–Cl": {"length_Å": 1.31, "ICOHP_eV": -7.51, "ICOBI": 0.84}}], "lowest_and_highest_added_atom_over_the_starting_top_Å": [-3.02, 4.83], "mean_distance_to_the_nearest_like_added_atom_Å": {"H": 2.48, "Cl": 3.37}, "the_surface's_atoms": [{"atoms": "5 Al, bonded to 1 Cl of the added atoms", "rise_Å": -0.03, "Bader_charge_e": [2.58, 2.57], "change_of_Löwdin_charge_e": -0.14, "back_bonds_an_atom": {"before": 4.2, "kept": 3.0, "broken": 1.2, "new": {"O": 0.8}}, "kept_back_bonds": {"to": "O", "length_Å": [1.788, 1.839], "ICOHP_eV": [-5.9, -5.46], "ICOBI": [0.543, 0.506]}}, {"atoms": "1 Al, bonded to 2 Cl of the added atoms", "rise_Å": 1.37, "Bader_charge_e": [2.56, 2.54], "change_of_Löwdin_charge_e": -0.29, "back_bonds_an_atom": {"before": 4.0, "kept": 2.0, "broken": 2.0}, "kept_back_bonds": {"to": "O", "length_Å": [1.783, 1.793], "ICOHP_eV": [-5.88, -5.44], "ICOBI": [0.549, 0.52]}}, {"atoms": "1 lifted Al, bonded to 2 Cl of the added atoms", "rise_Å": 2.21, "Bader_charge_e": [2.58, 2.57], "change_of_Löwdin_charge_e": -0.18, "back_bonds_an_atom": {"before": 4.0, "kept": 3.0, "broken": 1.0}, "kept_back_bonds": {"to": "O", "length_Å": [1.746, 1.817], "ICOHP_eV": [-6.6, -5.39], "ICOBI": [0.624, 0.495]}}, {"atoms": "3 lifted Al, bonded to 3 Cl of the added atoms", "rise_Å": 3.8, "Bader_charge_e": [2.57, 2.52], "change_of_Löwdin_charge_e": -0.39, "back_bonds_an_atom": {"before": 3.7, "kept": 1.7, "broken": 2.0}, "kept_back_bonds": {"to": "O", "length_Å": [1.747, 1.872], "ICOHP_eV": [-6.8, -4.78], "ICOBI": [0.685, 0.433]}}, {"atoms": "7 O, bonded to 1 H of the added atoms", "rise_Å": 0.06, "Bader_charge_e": [-1.71, -1.52], "change_of_Löwdin_charge_e": 0.11, "back_bonds_an_atom": {"before": 2.7, "kept": 1.7, "broken": 1.0, "new": {"Al": 0.1}}, "kept_back_bonds": {"to": "Al", "length_Å": [1.773, 1.83], "ICOHP_eV": [-6.19, -5.47], "ICOBI": [0.568, 0.476]}}, {"atoms": "4 lifted O, bonded to 1 H of the added atoms", "rise_Å": 2.24, "Bader_charge_e": [-1.71, -1.52], "change_of_Löwdin_charge_e": 0.1, "back_bonds_an_atom": {"before": 2.5, "kept": 1.8, "broken": 0.8, "new": {"Al": 0.2}}, "kept_back_bonds": {"to": "Al", "length_Å": [1.78, 1.829], "ICOHP_eV": [-6.34, -5.22], "ICOBI": [0.625, 0.483]}}, {"atoms": "2 lifted O, bonded to 2 H of the added atoms", "rise_Å": 2.52, "Bader_charge_e": [-1.71, -1.36], "change_of_Löwdin_charge_e": 0.24, "back_bonds_an_atom": {"before": 2.5, "kept": 1.0, "broken": 1.5}, "kept_back_bonds": {"to": "Al", "length_Å": [1.749, 1.865], "ICOHP_eV": [-6.71, -5.01], "ICOBI": [0.646, 0.441]}}], "broken_back_bonds_in_the_cell": 18, "held_by_hydrogen_bonds_alone": {"HCl": 1}}, "levels_eV": {"about": "The edges are the highest filled and lowest empty levels on the mesh, from the vacuum over the top face. The whole slab's are often states of its untreated back, so the upper half's take only levels with a third or more of their weight above about the starting slab's middle, and can jump by 1 eV or more as a level crosses that share. They are a thin slab's, which may be surface states, and aren't the bulk's ionisation energy or electron affinity.", "edges": {"r²SCAN+rVV10": {"before": {"whole_slab": [-7.21, -2.87], "upper_half": [-7.21, -2.87]}, "after": {"whole_slab": [-8.16, -4.32], "upper_half": [-8.16, -3.34]}}, "HSE06": {"before": {"whole_slab": [-8.04, -2.64], "upper_half": [-8.04, -2.64]}, "after": {"whole_slab": [-8.8, -4.18], "upper_half": [-8.8, -2.88]}}}, "rise_of_the_vacuum_level_over_the_held_atoms'_potential": {"r²SCAN+rVV10": 1.7, "RPBE": 1.72, "rev-vdW-DF2": 1.57, "HSE06": 1.76}}, "other_structures": {"others_that_r²SCAN+rVV10_relaxed_to_within_0.01_to_0.2_eV_a_cell": 7, "some_with_other_sites_or_bonds (which needn't be the next lowest)": [{"r²SCAN+rVV10_energy_above_this_one_eV_a_cell": 0.09, "added_atoms": "11 H bonded to 1 O; 7 Cl bonded to 1 Al; 5 Cl bonded to 1 H; 5 H bonded to 1 Cl; 2 Cl bonded to 1 Al, with at least one of those over 0.6 Å above it; 2 Cl bonded to 2 Al. Broken bonds of the surface's own: 15. New ones: 10."}, {"r²SCAN+rVV10_energy_above_this_one_eV_a_cell": 0.24, "added_atoms": "16 H bonded to 1 O; 10 Cl bonded to 1 Al; 3 Cl bonded to 2 Al; 1 Cl bonded to 1 Al, with at least one of those over 0.6 Å above it; 1 Cl bonded to 2 Al, with at least one of those over 0.6 Å above it; 1 Cl held by hydrogen bonds alone. Broken bonds of the surface's own: 17. New ones: 5."}, {"r²SCAN+rVV10_energy_above_this_one_eV_a_cell": 0.33, "added_atoms": "11 H bonded to 1 O; 7 Cl bonded to 1 Al; 5 Cl bonded to 1 H; 5 H bonded to 1 Cl; 2 Cl bonded to 1 Al, with at least one of those over 0.6 Å above it; 1 Cl bonded to 2 Al; 1 Cl bonded to 2 Al, with at least one of those over 0.6 Å above it. Broken bonds of the surface's own: 13. New ones: 8."}]}, "structure": {"about": "Relaxed in r²SCAN+rVV10, in Cartesian Å, and without its 36 deepest atoms.", "cell": [[10.363, 0.0, 0.0], [-0.074, 10.699, 0.0], [0.0, 0.0, 30.0]], "added": ["Cl 6.60 3.76 16.92", "Cl 10.09 3.38 16.67", "H 6.50 1.64 16.55", "Cl 6.42 0.33 16.49", "Cl 8.87 6.79 16.40", "Cl 1.90 6.07 16.21", "Cl 5.24 6.80 15.77", "H 7.86 6.00 14.90", "H 5.80 0.13 14.51", "H 2.41 6.34 14.32", "Cl 2.71 9.11 14.29", "Cl 4.45 3.75 14.21", "H 4.32 10.32 13.96", "H 5.22 7.53 13.84", "H 0.44 4.68 13.66", "Cl 7.84 9.04 13.64", "Cl 8.08 1.98 13.60", "H 3.42 5.50 13.47", "Cl 1.21 2.61 13.25", "H 8.66 7.57 12.57", "Cl 0.87 8.32 11.88", "H 3.04 3.65 11.69", "Cl 6.08 4.91 11.62", "H 9.67 0.17 11.48", "Cl 3.74 9.70 11.24", "Cl 5.08 1.90 11.22", "H 7.23 7.23 11.10", "H 6.46 0.37 10.93", "H 1.43 3.35 10.44", "Cl 7.69 3.11 9.47", "H 3.52 8.50 9.38", "H 5.37 3.75 9.08"], "others": ["Al 10.31 5.29 15.87", "Al 5.98 4.86 15.23", "O 7.43 5.38 14.23", "O 10.08 5.21 14.04", "O 5.24 10.58 13.68", "O 2.77 6.24 13.39", "O 5.04 7.88 12.93", "Al 8.64 5.24 12.90", "Al 5.99 9.36 12.53", "Al 3.22 7.84 12.50", "Al 9.67 2.46 12.25", "O 8.73 6.78 11.98", "O 9.14 4.07 11.70", "O 9.86 1.05 11.13", "O 6.66 10.14 11.05", "O 3.56 6.76 10.95", "O 2.81 3.94 10.80", "O 0.62 5.68 10.64", "O 6.49 7.69 10.63", "Al 9.84 7.09 10.44", "Al 2.34 5.57 10.39", "Al 5.24 6.42 10.35", "O 0.51 3.06 10.11", "Al 9.77 4.49 9.93", "O 8.86 8.72 9.89", "Al 0.62 1.32 9.67", "Al 7.17 9.13 9.60", "O 1.02 10.28 9.51", "O 8.76 5.99 9.47", "Al 4.07 1.91 9.35", "O 2.39 1.52 9.23", "Al 10.21 9.20 8.91", "O 0.49 7.57 8.81", "O 5.25 5.94 8.68", "O 2.56 5.70 8.63", "Al 2.60 10.49 8.61", "O 4.57 3.43 8.61", "O 3.05 8.68 8.55", "O 7.29 0.12 8.51", "O 4.45 0.35 8.43", "O 9.85 1.30 8.24", "O 6.16 8.53 8.15", "Al 2.05 7.27 8.04", "Al 8.12 1.60 7.99", "O 10.12 4.60 7.94", "Al 8.89 5.90 7.71", "Al 5.77 10.23 7.67", "Al 4.01 4.95 7.60", "O 9.97 9.60 7.25", "Al 5.88 6.84 7.18", "O 7.27 5.50 7.12", "O 1.94 10.63 6.96", "Al 0.95 4.02 6.78", "Al 0.23 0.58 6.74", "O 4.10 6.63 6.67", "O 2.73 4.05 6.62", "O 7.60 2.53 6.50", "O 9.01 7.10 6.36", "O 1.59 7.61 6.33", "O 0.80 2.33 6.24", "O 5.13 4.17 6.17", "Al 10.31 8.27 6.16", "Al 6.88 4.15 6.11"]}, "beyond_DFT": {"method": "The RPA is exact exchange and the random-phase approximation's correlation on PBEsol's orbitals, in our DFT code, as single points without spin on the r²SCAN+rVV10 structures, and rSE adds renormalised single excitations. The slabs have one shifted k-point, or 2×2 where that needed a large correction, and 10 Å or more of vacuum, and the response a cutoff of 200 eV, with our DFT code's own corrections for the mesh and that cutoff. A 2×2 mesh moved three such energies by at most 2%, and six with large corrections by 1 to 22% (about 0.02 eV at most). 400 eV moved three on Si(100) by about 1%. These values haven't been checked against measurements.", "k_mesh": "1×1", "reaction": "HCl(g) → HCl(surface, split or whole)", "mean_from_the_starting_surface_eV": {"RPA": -0.75, "RPA+rSE": -0.82}}, "run_times": ["r²SCAN+rVV10 relaxation of the starting surface in our DFT code, with other functionals' single points (99 atoms): 1,185 s on 16 vCPUs (Intel Xeon).", "r²SCAN+rVV10 relaxations of a gas in our DFT code, with other functionals' single points, 3 runs (2 to 4 atoms): 64 to 800 s each on 8 vCPUs (AMD EPYC).", "relaxations with the treatment undone, on the learned potential PET-MAD-S (1.6): 42 s on 16 vCPUs (Intel Xeon 6975P-C).", "HSE06 single points in our DFT code, from r²SCAN+rVV10's states (99 atoms): 407 s on 32 vCPUs (Intel Xeon).", "basin hopping on the learned potentials PET-MAD-XS and PET-MAD-S (1.6), 6 runs (131 atoms): 4,130 to 9,187 s each on 16 vCPUs (AMD EPYC, Intel Xeon).", "random changes to structures, with no calculation, 2 runs: 8 to 11 s each on 4 vCPUs (AMD EPYC).", "relaxations with a learned potential, and not DFT, 6 runs (131 atoms): 2 to 37 s each on one shared H100.", "r²SCAN+rVV10 relaxations of a coverage's candidates in our DFT code, with other functionals' single points, 5 runs (131 atoms): 684 to 5,871 s each on 16 vCPUs (AMD EPYC, AMD EPYC 9755, Intel Xeon).", "r²SCAN+rVV10 relaxations of the surfaces that products leave behind, in our DFT code, with other functionals' single points (128 atoms): 1,991 s on 16 vCPUs (AMD EPYC 9755).", "HSE06 single points in our DFT code, from r²SCAN+rVV10's states (131 atoms): 64 s on one H100.", "the RPA on PBEsol's orbitals, in our DFT code, 3 runs (2 to 131 atoms): 12 to 58 s each on one H100."]}